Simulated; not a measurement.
{"formula": "Y6PdAs2Se3", "space_group": "C2/m", "property": "plasma frequency and Fermi velocity", "method": {"name": "r²SCAN", "program": "The DFT code and BoltzTraP2 26.3.1", "known_error": "In our tests on 28 metals, its plasma frequencies missed the measured ones by 13% in the median and were mostly too high, most of all in the magnets Fe and FeSn, at 1.7 and 2.6 times the measured."}, "notes": ["BoltzTraP2 interpolated the bands from 1453 irreducible k-points. The sums over the Fermi surface are at 300 K, without spin–orbit coupling. The plasma frequency is Drude's, unscreened. All electrons are taken to have one mean free path λ, which isn't calculated. Correlations that make electrons heavier are left out."], "values": {"plasma_frequency_eV": 2.44, "rms_fermi_velocity_1e5_m_per_s": 3.36, "resistivity_times_mean_free_path_1e-16_ohm_m2": 30.4, "lowest_plasma_frequency_eV": 1.92, "highest_plasma_frequency_eV": 2.83, "resistivity_times_mean_free_path_along_best_axis_1e-16_ohm_m2": 25.4, "resistivity_times_mean_free_path_along_worst_axis_1e-16_ohm_m2": 41.7}, "structure": {"cell": {"a": 17.972, "b": 4.066, "c": 8.241, "beta": 103.83}, "sites": [["Y", "4i", 0.1651, 0, 0.0885], ["Y", "4i", 0.1698, 0, 0.5757], ["Y", "4i", 0.4987, 0, 0.76], ["Pd", "2a", 0, 0, 0], ["As", "4i", 0.3337, 0, 0.6671], ["Se", "2c", 0, 0, 0.5], ["Se", "4i", 0.331, 0, 0.1685]], "relaxed_in": "r²SCAN", "starting_structure": "a calculated one from the Alexandria database"}, "ground_state": {"method": "r²SCAN", "program": "dft", "energy_above_hull_meV_per_atom": 39, "magnetic_order": "none"}, "notes_on_the_results": {"notes": ["The plasma frequency is 2.83 eV along b, 2.49 at 4° from c and 1.92 at 4° from the normal to the bc plane, with a root mean square of 2.44. On their own k-mesh, these sums have 0.49 states per eV and atom at the Fermi level.", "The resistivity times λ is 25.4 × 10⁻¹⁶ Ω m² along b, 28.3 at 4° from c and 41.7 at 4° from the normal to the bc plane, with a harmonic mean of 30.4."]}, "run_times": {"this_property": ["r²SCAN single point with band energies, 7 runs (12 atoms, 160 k-points): from 15 s (bands at 205 k-points) to 58 s (bands at 1,453 k-points) on 16 vCPUs (AMD EPYC), summing to 3.5 min.", "BoltzTraP2, band interpolation and Boltzmann transport, 4 runs (12 atoms, 4 bands): from 2 s (85 irreducible k-points) to 8 s (1,453 irreducible k-points) on 4 vCPUs (Intel Xeon), summing to 15 s.", "Together these used 57 vCPU-minutes."]}}